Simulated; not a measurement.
{"property": "hyperfine couplings of a paramagnetic defect, as ESR and ENDOR would see them", "host": "Hf₀.₅Zr₀.₅O₂ in hafnia's polar orthorhombic form, with Hf and Zr in alternate (001) planes", "formula": "HfZrO4", "defect": "F on a site of O next to La on a site of Hf", "symbol": "F_O–La_Hf", "charge": 1, "spin_S": "1/2", "lies_on": "site 1 of O's 4 kinds (1 Hf and 2 Zr at a mean 2.11 Å in the crystal)", "method": "Every coupling is calculated by DFT, and not measured, in the plane-wave PAW program VASP 6.6.1 (a patched build), with the tensors as in Szász, Hornos, Marsman and Gali (Phys. Rev. B 88, 075202). Each is under its method's name: the screened hybrid HSE06; DD-PBE0, an unscreened hybrid with a share of 1/ε∞ = 0.205 of exact exchange (with ε∞ from r²SCAN in our DFT code); the meta-GGA r²SCAN; or the GGA PBEsol. With less exact exchange a trapped carrier tends to spread further. The cell has 144 sites, on r²SCAN's lattice from our DFT code, with the Γ point alone, a cutoff of 400 eV and the PAW files F, Hf_sv, La_GW, O and Zr_sv_GW. The starting structure and the spin came from an earlier search over sites, shapes and spins, in r²SCAN and HSE06 in our DFT code. HSE06 relaxed it at that spin, aiming at forces under 0.05 eV/Å. Each method was then made self-consistent at that one structure and spin, from HSE06's orbitals. The contact term includes VASP's perturbative term for the core's polarisation at F and O, which VASP finds with a GGA's potential in every method. It leaves out the frozen core's polarisation at Hf, La and Zr. No quadrupole coupling is given for La and Hf, as the field gradient there depends too much on the PAW file or on spin–orbit coupling. The calculation is scalar-relativistic, with no spin–orbit coupling, and so has no g shift and no orbital term. It has no vibrations either. Nuclear spins, moments and abundances are from EasySpin's table, after Stone (IAEA INDC(NDS)-0658 and 0650).", "lab_check": "For nuclei other than transition-metal guests' own, the method passed its check against 73 measured couplings of 45 centres: HSE06's median error in a coupling's size was 7%, with 65 within 30%. DD-PBE0's was 7%, r²SCAN's 10% and PBEsol's 19%. HSE06's median error in 16 measured quadrupole couplings' sizes was 8%, and 58 of 71 centres had the point group of their source's model. Signs weren't checked, and many of the measured values were read from abstracts or from others' tables. Another 8 measured centres have no finished calculation.", "known_error": "In tests in HSE06 on a few centres, the largest coupling of the atom with the most spin changed by up to 7% in a cell twice as large (5 centres, in SiC, AlN, Si₃N₄ and HfO₂), by up to 3% with a higher cutoff and finer grids (9 centres), and by under 1% when relaxed further (10). In the first two of those tests, weaker couplings changed by up to 11% and 6%. All of those were at the Γ point. For five more centres in smaller cells of InGaZnO₄, In₂O₃ and ZnO, three of them at a mean-value point, the higher cutoff and finer grids changed none by over 4%. In narrower gaps the spin reaches further, and the errors are larger: for Se⁺ in Si, in PBEsol, 512 sites on a mesh changed the nearest Si's coupling by about 20%, and a weaker one by over a factor of two. Each PAW file was tested on a few small radicals or free ions, against all-electron X2C in PySCF in the same functional, with the coupling's operator by our own code. Each isotope below has VASP's error in a for the worst test with s-like spin, and for the worst with pure p or d spin, whose a comes from polarisation alone, where there was such a test. Those errors are percentages of the all-electron HSE06 value, and a positive one lies on the side away from zero. With p or d spin, much of r²SCAN's and PBEsol's difference from HSE06 in a is this error in the core's treatment, so b and the atoms' spins compare the functionals more fairly. The field gradients weren't tested in that way. Quadrupole couplings of B, Zn, Ga, Ge and In may be somewhat off. Searching 61 defects again, with three times the random moves, found a lower state at 7 of their 183 stable charges (4%).", "definitions": "Couplings are for H = S·A·I, with the state's whole spin S, and include the sign of the isotope's magnetic moment. The isotropic part a is the contact term. The axial part b is half of the dipolar principal value of largest size, so an axial tensor has a + 2b along its axis and a − b across it. At g = 2, 28.0 MHz splits a line by 1 mT. Vzz is the electric field gradient's principal value of largest size, and η is |Vxx − Vyy|/|Vzz|. In the methods other than HSE06, b and Vzz are from the principal values whose axes lie nearest to HSE06's. An atom's spin is the net spin, in electrons, of all the space that is nearer to it than to any other atom, so a vacancy's is shared among its neighbours. The parts by angular momentum are those within its PAW sphere, which misses much of a diffuse orbital and can take in some of a neighbour's. Places are in Å from the defect's middle. They and the axes are in the Cartesian frame of the primitive cell below. A small v is a vacancy.", "notes": ["The search met a lower state, at this charge or another, in which the host had rearranged further or another defect had formed. That state wasn't taken as a start.", "A small a of Zr is rough, and wasn't used in finding the point group. The couplings were calculated with VASP's fine grid doubled. "], "structure_in_HSE06": {"in_words": "One F lies 0.30 Å from a 3-fold site of O, with 2 Zr at 2.12 to 2.21 Å, 1 La at 2.45 Å and 4 O at 2.60 to 2.64 Å. One La lies on a 7-fold site of Hf, with 7 O at 2.29 to 2.98 Å and 1 F at 2.45 Å. Those two atoms are 2.45 Å apart.", "atoms_as_element_x_y_z_spin": ["F 0.34 0.48 1.07 0.00", "La -0.34 -0.48 -1.07 0.03", "Zr -0.65 2.28 1.58 0.00", "Zr 2.19 -0.62 1.59 0.00", "O -1.70 -1.68 0.33 0.00", "O -1.15 1.57 -1.79 0.52", "O 1.61 0.54 -1.86 0.00", "O -1.92 -1.68 -2.37 0.00", "O 0.93 -2.04 -2.36 0.00", "O 1.09 -1.89 0.30 0.01", "O 1.53 0.42 3.39 0.00", "O -2.20 1.05 0.68 0.00", "O 2.89 1.10 0.75 0.00", "O -1.13 1.12 3.32 0.00", "O 0.98 3.06 0.23 0.00", "O -1.80 3.48 -2.25 0.41"]}, "spin_on_all_atoms_by_element": {"HSE06": {"F": 0.0, "Hf": -0.02, "La": 0.03, "O": 0.99, "Zr": -0.01}, "DD-PBE0": {"F": 0.0, "Hf": -0.02, "La": 0.03, "O": 0.99, "Zr": -0.01}, "r²SCAN": {"F": 0.0, "Hf": -0.02, "La": 0.03, "O": 0.99, "Zr": -0.01}, "PBEsol": {"F": 0.0, "Hf": -0.01, "La": 0.04, "O": 0.98, "Zr": 0.0}}, "isotopes": {"¹³⁹La": {"I": "7/2", "γ/2π_MHz/T": 6.061, "Q_barn": 0.2, "natural_abundance_percent": 99.91, "tests_on_radicals": {"with pure d spin": "none", "with s-like spin": {"all_electron_a_in_HSE06_MHz": 2920, "VASP's_error_percent": {"HSE06": -8, "r²SCAN": -11, "PBEsol": -17}}, "VASP's_error_in_b_in_HSE06_percent": -2}}, "¹⁹F": {"I": "1/2", "γ/2π_MHz/T": 40.078, "natural_abundance_percent": 100.0, "tests_on_radicals": {"with s-like spin": {"all_electron_a_in_HSE06_MHz": 999, "VASP's_error_percent": {"HSE06": -1, "r²SCAN": 7, "PBEsol": 0}}, "with pure p spin": {"all_electron_a_in_HSE06_MHz": 153, "VASP's_error_percent": {"HSE06": 32, "r²SCAN": 205, "PBEsol": 59}}, "VASP's_error_in_b_in_HSE06_percent": 1}}, "¹⁷O": {"I": "5/2", "γ/2π_MHz/T": -5.774, "Q_barn": -0.0256, "natural_abundance_percent": 0.038, "tests_on_radicals": {"with s-like spin": {"all_electron_a_in_HSE06_MHz": -275, "VASP's_error_percent": {"HSE06": 3, "r²SCAN": 15, "PBEsol": 6}}, "with pure p spin": {"all_electron_a_in_HSE06_MHz": -58.8, "VASP's_error_percent": {"HSE06": 5, "r²SCAN": 69, "PBEsol": 19}}, "VASP's_error_in_b_in_HSE06_percent": 2}}, "¹⁷⁷Hf": {"I": "7/2", "γ/2π_MHz/T": 1.728, "Q_barn": 3.37, "natural_abundance_percent": 18.6, "tests_on_radicals": {"with pure d spin": "none", "with s-like spin": {"all_electron_a_in_HSE06_MHz": 511, "VASP's_error_percent": {"HSE06": 10, "r²SCAN": 10, "PBEsol": 12}}, "VASP's_error_in_b_in_HSE06_percent": -7}}, "⁹¹Zr": {"I": "5/2", "γ/2π_MHz/T": -3.975, "Q_barn": -0.176, "natural_abundance_percent": 11.22, "tests_on_radicals": {"with pure d spin": {"all_electron_a_in_HSE06_MHz": 241, "VASP's_error_percent": {"HSE06": 16, "r²SCAN": 58}}, "with s-like spin": {"all_electron_a_in_HSE06_MHz": -255, "VASP's_error_percent": {"HSE06": -12, "r²SCAN": -9, "PBEsol": -10}}, "VASP's_error_in_b_in_HSE06_percent": 0}}}, "about_the_shells": "No symmetry was imposed on the runs. The approximate point group has those of the crystal's operations that keep the nearby atoms within 0.07 Å (0.2 Å in a flexible network, if its bonds match), and the main spins and their couplings within 15%, in HSE06 or on a mesh if one was run. Spins and tensors are averaged over it, since the supercell and its k-point often have less symmetry than the defect. Where they split like nuclei by more than that, the group found is too low. A shell is the nuclei of one element that lie about as far from the defect's middle and whose principal values match within about 5% of the largest, by symmetry or by chance. Its values are their mean, and its place, neighbours and axis are those of one of them. Only the defect's own atoms, those with the most spin and the most strongly coupled are given, and none that lies nearly as close to the defect's image in the next cell. The values are for one frozen structure, whose spin can be gathered on fewer atoms than ESR finds. A real centre that hops or tunnels between like distortions shows their average, and one on another of the host's sites may differ.", "approximate_point_group": "C1", "shells": [{"nucleus": "¹³⁹La", "count": 1, "role": "the defect's own", "place_Å": "-0.34 -0.48 -1.07", "from_the_nearest_atom_with_the_most_spin_Å": 2.32, "neighbours": "7 O at 2.29 to 2.98 Å and 1 F at 2.45 Å", "spin_on_each_atom": {"HSE06": 0.032, "DD-PBE0": 0.032, "r²SCAN": 0.033, "PBEsol": 0.036}, "spin_in_its_sphere_in_HSE06": {"s": 0.003, "p": 0.019, "d": 0.008, "f": 0.005}, "isotropic_a_MHz": {"HSE06": 111, "DD-PBE0": 106, "r²SCAN": 117, "PBEsol": 61.9}, "axial_b_MHz": {"HSE06": 47.8, "DD-PBE0": 48.3, "r²SCAN": 50.6, "PBEsol": 52.6}, "principal_values_in_HSE06_MHz": [207, 63.9, 63.1], "axis_of_b_in_HSE06": "-0.37 0.85 -0.38"}, {"nucleus": "¹⁹F", "count": 1, "role": "the defect's own", "place_Å": "0.34 0.48 1.07", "from_the_nearest_atom_with_the_most_spin_Å": 3.41, "neighbours": "2 Zr at 2.12 to 2.21 Å and 1 La at 2.45 Å", "spin_on_each_atom": {"HSE06": 0.0, "DD-PBE0": 0.0, "r²SCAN": 0.0, "PBEsol": 0.0}, "isotropic_a_MHz": {"HSE06": 0.35, "DD-PBE0": 0.39, "r²SCAN": 0.29, "PBEsol": 0.77}, "core's_part_of_a_in_HSE06_MHz": -0.09, "axial_b_MHz": {"HSE06": 1.35, "DD-PBE0": 1.33, "r²SCAN": 1.27, "PBEsol": 1.24}, "principal_values_in_HSE06_MHz": [3.04, -1.37, -0.63], "axis_of_b_in_HSE06": "0.38 -0.15 0.91"}, {"nucleus": "¹⁷O", "count": 1, "role": "the one with the most spin in HSE06", "place_Å": "-1.15 1.57 -1.79", "neighbours": "1 O at 2.07 Å, 1 Hf at 2.10 Å, 1 Zr at 2.11 Å and 1 La at 2.32 Å", "spin_on_each_atom": {"HSE06": 0.518, "DD-PBE0": 0.509, "r²SCAN": 0.483, "PBEsol": 0.433}, "spin_in_its_sphere_in_HSE06": {"s": 0.011, "p": 0.45}, "isotropic_a_MHz": {"HSE06": -61.0, "DD-PBE0": -56.2, "r²SCAN": -83.1, "PBEsol": -39.1}, "core's_part_of_a_in_HSE06_MHz": 73.4, "axial_b_MHz": {"HSE06": -85.4, "DD-PBE0": -83.7, "r²SCAN": -80.0, "PBEsol": -69.3}, "principal_values_in_HSE06_MHz": [-232, 24.8, 23.8], "axis_of_b_in_HSE06": "-0.21 0.96 -0.19", "quadrupole_coupling_eQVzz/h_MHz": {"HSE06": -8.86, "DD-PBE0": -8.62, "r²SCAN": -7.93, "PBEsol": -6.71}, "η_in_HSE06": 0.38}, {"nucleus": "¹⁷O", "count": 1, "place_Å": "-1.80 3.48 -2.25", "from_the_nearest_atom_with_the_most_spin_Å": 2.07, "neighbours": "1 O at 2.07 Å, 2 Hf at 2.20 to 2.25 Å and 2 Zr at 2.21 to 2.35 Å", "spin_on_each_atom": {"HSE06": 0.408, "DD-PBE0": 0.405, "r²SCAN": 0.389, "PBEsol": 0.362}, "spin_in_its_sphere_in_HSE06": {"s": 0.012, "p": 0.351}, "isotropic_a_MHz": {"HSE06": -72.5, "DD-PBE0": -67.6, "r²SCAN": -86.5, "PBEsol": -48.0}, "core's_part_of_a_in_HSE06_MHz": 57.4, "axial_b_MHz": {"HSE06": -66.9, "DD-PBE0": -66.4, "r²SCAN": -63.9, "PBEsol": -57.4}, "principal_values_in_HSE06_MHz": [-206, -5.84, -5.45], "axis_of_b_in_HSE06": "-0.35 0.93 -0.12", "quadrupole_coupling_eQVzz/h_MHz": {"HSE06": -6.44, "DD-PBE0": -6.38, "r²SCAN": -5.96, "PBEsol": -5.28}, "η_in_HSE06": 0.27}, {"nucleus": "¹⁷⁷Hf", "count": 1, "place_Å": "-2.99 2.15 -0.97", "from_the_nearest_atom_with_the_most_spin_Å": 2.1, "neighbours": "7 O at 2.02 to 2.27 Å", "spin_on_each_atom": {"HSE06": -0.013, "DD-PBE0": -0.012, "r²SCAN": -0.011, "PBEsol": -0.008}, "spin_in_its_sphere_in_HSE06": {"s": -0.001, "d": -0.012}, "isotropic_a_MHz": {"HSE06": -25.7, "DD-PBE0": -24.2, "r²SCAN": -22.2, "PBEsol": -17.6}, "axial_b_MHz": {"HSE06": -0.84, "DD-PBE0": -0.81, "r²SCAN": -0.79, "PBEsol": -0.71}, "principal_values_in_HSE06_MHz": [-27.4, -25.7, -24.1]}, {"nucleus": "⁹¹Zr", "count": 1, "place_Å": "-3.22 4.51 -3.59", "from_the_nearest_atom_with_the_most_spin_Å": 4.02, "neighbours": "7 O at 2.02 to 2.29 Å", "spin_on_each_atom": {"HSE06": 0.008, "DD-PBE0": 0.008, "r²SCAN": 0.007, "PBEsol": 0.009}, "spin_in_its_sphere_in_HSE06": {"s": 0.002, "p": 0.003, "d": 0.002, "f": 0.001}, "isotropic_a_MHz": {"HSE06": -14.9, "DD-PBE0": -14.1, "r²SCAN": -12.6, "PBEsol": -8.38}, "axial_b_MHz": {"HSE06": -5.53, "DD-PBE0": -5.61, "r²SCAN": -5.71, "PBEsol": -5.79}, "principal_values_in_HSE06_MHz": [-26.0, -9.48, -9.29], "axis_of_b_in_HSE06": "0.77 -0.27 0.59", "quadrupole_coupling_eQVzz/h_MHz": {"HSE06": 24.2, "DD-PBE0": 24.1, "r²SCAN": 23.4, "PBEsol": 23.3}, "η_in_HSE06": 0.42}, {"nucleus": "⁹¹Zr", "count": 1, "place_Å": "-0.49 2.17 -3.71", "from_the_nearest_atom_with_the_most_spin_Å": 2.11, "neighbours": "7 O at 2.01 to 2.35 Å", "spin_on_each_atom": {"HSE06": -0.012, "DD-PBE0": -0.011, "r²SCAN": -0.011, "PBEsol": -0.007}, "spin_in_its_sphere_in_HSE06": {"s": -0.003, "d": -0.009}, "isotropic_a_MHz": {"HSE06": 14.7, "DD-PBE0": 13.6, "r²SCAN": 11.7, "PBEsol": 9.49}, "axial_b_MHz": {"HSE06": 0.91, "DD-PBE0": 0.86, "r²SCAN": 0.79, "PBEsol": 0.68}, "principal_values_in_HSE06_MHz": [16.6, 14.5, 13.1], "axis_of_b_in_HSE06": "0.79 -0.32 -0.52", "quadrupole_coupling_eQVzz/h_MHz": {"HSE06": -16.2, "DD-PBE0": -16.1, "r²SCAN": -15.8, "PBEsol": -15.3}, "η_in_HSE06": 0.77}, {"nucleus": "¹⁷O", "count": 1, "place_Å": "-1.12 6.12 -1.76", "from_the_nearest_atom_with_the_most_spin_Å": 4.55, "neighbours": "2 Hf at 2.03 to 2.15 Å and 1 Zr at 2.16 Å", "spin_on_each_atom": {"HSE06": 0.02, "DD-PBE0": 0.022, "r²SCAN": 0.03, "PBEsol": 0.04}, "spin_in_its_sphere_in_HSE06": {"s": 0.001, "p": 0.018}, "isotropic_a_MHz": {"HSE06": -3.29, "DD-PBE0": -3.16, "r²SCAN": -4.97, "PBEsol": -2.5}, "core's_part_of_a_in_HSE06_MHz": 3.0, "axial_b_MHz": {"HSE06": -3.65, "DD-PBE0": -3.94, "r²SCAN": -5.14, "PBEsol": -6.37}, "principal_values_in_HSE06_MHz": [-10.6, 0.41, 0.32], "axis_of_b_in_HSE06": "0.42 0.82 0.39", "quadrupole_coupling_eQVzz/h_MHz": {"HSE06": 1.42, "DD-PBE0": 1.35, "r²SCAN": 1.18, "PBEsol": 1.0}, "η_in_HSE06": 0.66}], "agreement_between_methods": {"about": "Each is against HSE06. The overlap is 1 − Σ|s − s′|/Σ(|s| + |s′|) over all atoms, and is 1 where their spins are the same. The counts and the mean are over the shells above that have a principal value of 5 MHz or more in HSE06, and the mean is of the changes' sizes, in the principal value whose axis lies nearest to that of HSE06's largest. DD-PBE0 has nearly HSE06's share of exact exchange in this host, so their agreement is little test.", "DD-PBE0": {"overlap_of_the_atoms'_spins": 0.99, "shells_with_the_same_sign_of_a": "7 of 7", "same_strongest_shell": true, "mean_change_in_the_largest_principal_value_percent": 4}, "r²SCAN": {"overlap_of_the_atoms'_spins": 0.95, "shells_with_the_same_sign_of_a": "7 of 7", "same_strongest_shell": true, "mean_change_in_the_largest_principal_value_percent": 14}, "PBEsol": {"overlap_of_the_atoms'_spins": 0.88, "shells_with_the_same_sign_of_a": "7 of 7", "same_strongest_shell": true, "mean_change_in_the_largest_principal_value_percent": 28}}, "host_crystal": {"space_group": "Pc", "primitive_cell_Å": ["0.0000 5.0511 0.0000", "-0.0077 0.0000 5.0781", "5.2654 0.0000 -0.0080"], "supercell_matrix": [[-2, 1, -1], [1, -2, -1], [-1, -2, 1]], "nearest_image_Å": 12.5}, "run_times": ["a rough start in PBEsol or PBEsol+U, an HSE06 relaxation, and the couplings in HSE06 and then in the three other methods, in VASP (144 atoms): 9,810 s on 16 vCPUs (AMD EPYC)."]}